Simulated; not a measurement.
{"kind": "a ferroelectric domain wall in a random alloy", "material": "Al₀.₅₈₃Lu₀.₄₁₇N", "phase": "wurtzite (P6₃mc), whose non-polar parent has flat hexagonal layers. That phase is assumed, and needn't be the stable one, nor switch in practice", "condition": "on its own relaxed lattice", "wall": "180° wall on (10-10), the zigzag inversion boundary IDB*", "method": "Plane-wave PAW DFT at 0 K, with no applied field and no zero-point energy, in the DFT code, whose builds are named with the runs below. The main method is r²SCAN+rVV10, on whose forces the structures were relaxed. The periodic cell has 216 sites and two walls, and is 26 Å long. It holds one random arrangement (number 1), with the guests spread evenly over the planes, and its lattice is the single domain's, relaxed in the host's shape. The wall's energy is the mean of four walls, from two cells in which the domains have changed places, so that the alloy's local preference for either domain cancels. One wall was then put at four places, 2.9 Å apart, which climbing elastic bands join, with the wall held flat, so that all the rows of atoms in one plane reverse together. A wall that moves row by row meets lower barriers. The learned potential PET-MAD proposed starts and steps. It relaxed 6 shaken copies of each single domain, 11 of each place of the wall and several starting paths for each band, and DFT tried the lowest. A copy of a single domain in which a row had reversed wasn't counted, though in a rich alloy one can be lower. The values in r²SCAN, PBEsol, LDA and HSE06 are single points on the main method's structures, stretched as each one's lattice of the pure host is, which tend to agree better than separate relaxations would. In a rich alloy the pure host's stretch leaves the other methods under stress. The DFT code's energies are on a shifted 2×2×1 k-mesh, at a cutoff of 540 eV (510 in HSE06). Its search for lower electronic states was on for each of those points, which were closed shells, without spin.", "numerical_checks": "One arrangement in a small cell is only a sample. Along one series of AlScN the wall's energy strayed from a smooth trend by up to about 20%. Barriers hold only for the cell that is named, since in AlN eight lone defects' effects on one changed by 100% of their mean size, on average, in a cell of twice the area.", "series": ["The 180° wall on (10-10), the zigzag inversion boundary IDB*, in AlN alloyed with Lu, in arrangement 1, changing the share of its Al that is replaced", "The 180° wall on (10-10), the zigzag inversion boundary IDB*, in AlN with about 42% of its Al replaced, in arrangement 1, changing the guests"], "lab_check": "No measured barrier or binding energy was found, nor any directly measured wall energy, so those are unchecked. The main method met five of six marks on walls' structure and gap, which were set beforehand. At GaN's (10-10) wall one domain's Ga layers lie 7.5 pm along c from the other's N layers, against a measured 8 ± 1 (7% less), and the wall expands by 4.7 pm, against 0 ± 4, which is the miss (1.7% of the planes' spacing; Labat et al., doi:10.1021/acsnano.5b03857). That plane is lower than (11-20), as is seen. The gap there is unchanged within 0.4%, where luminescence suggests a fall of 0.55% (arXiv:1607.04036). That met its mark only barely, so small changes of a gap shouldn't be trusted. In GaN with 31% Sc, the steps between facing columns are 2% larger for the metals, and 15% smaller for N, than those imaged in a film that its authors modelled at that share (arXiv:2312.08645).", "wall_energy_mJ_per_m2": {"r²SCAN+rVV10": 169, "r²SCAN": 163, "PBEsol": 154, "LDA": 161, "HSE06": 163}, "mean_barrier_of_the_three_steps_in_both_directions_mJ_per_m2": {"r²SCAN+rVV10": 282, "r²SCAN": 283, "PBEsol": 256, "LDA": 268, "HSE06": 283}, "agreement": "The methods agree on the sign of the wall's energy, and span 9% of the largest value. The methods agree on the sign of the mean barrier to one step of the wall, and span 10% of the largest value.", "frame": "The wall lies in the xy plane, with the domain A above it and B below, and a step moves it upwards, so that B grows. From the non-polar parent, A's cations are shifted against its anions towards +x, and B's towards −x, and at a 90° wall both towards +z as well. A row is a line of atoms along x.", "steps": [{"band": 1, "cations_in_the_rows_that_reverse": {"Lu": 5, "Al": 7}, "barrier_upwards_and_downwards_eV": {"r²SCAN+rVV10": [2.111, 2.42], "r²SCAN": [2.141, 2.425], "PBEsol": [1.944, 2.206], "LDA": [1.991, 2.271], "HSE06": [2.143, 2.465]}}, {"band": 2, "cations_in_the_rows_that_reverse": {"Al": 7, "Lu": 5}, "barrier_upwards_and_downwards_eV": {"r²SCAN+rVV10": [1.948, 1.777], "r²SCAN": [1.969, 1.796], "PBEsol": [1.797, 1.637], "LDA": [1.841, 1.677], "HSE06": [1.967, 1.811]}}, {"band": 3, "cations_in_the_rows_that_reverse": {"Al": 7, "Lu": 5}, "barrier_upwards_and_downwards_eV": {"r²SCAN+rVV10": [1.613, 1.054], "r²SCAN": [1.61, 1.043], "PBEsol": [1.432, 0.945], "LDA": [1.486, 1.004], "HSE06": [1.598, 0.962]}}], "in_r²SCAN+rVV10": {"lattice_Å": {"a": 3.369, "c": 5.117}, "shift_between_the_domains_as_a_share_of_the_pure_host's": 0.893, "wall's_area_in_the_cell_Å2": 103.5, "pure_host's_wall_energy_mJ_per_m2": 257, "bonds_and_charges": {"about": "An ion's neighbours are the counter-ions within 1.27 times the mean of its three shortest bonds.", "in_a_single_domain": {"Al": {"ions_by_number_of_neighbours": {"4": 63}, "shortest_mean_longest_bond_Å": [1.826, 1.929, 2.156], "least_and_most_Bader_charge": [2.46, 2.49]}, "N": {"least_and_most_Bader_charge": [-2.5, -1.84]}, "Lu": {"ions_by_number_of_neighbours": {"4": 35, "5": 10}, "shortest_mean_longest_bond_Å": [2.084, 2.2, 2.758], "least_and_most_Bader_charge": [1.9, 1.97]}}, "within_2.9_Å_of_the_walls": {"Al": {"ions_by_number_of_neighbours": {"4": 28}, "shortest_mean_longest_bond_Å": [1.814, 1.922, 2.151], "least_and_most_Bader_charge": [2.46, 2.5]}, "N": {"least_and_most_Bader_charge": [-2.5, -1.84]}, "Lu": {"ions_by_number_of_neighbours": {"4": 16, "5": 4}, "shortest_mean_longest_bond_Å": [2.088, 2.191, 2.746], "least_and_most_Bader_charge": [1.9, 1.98]}}}}, "gap_on_the_k-mesh,_which_misses_Γ,_in_a_single_domain_and_with_the_walls_eV": {"r²SCAN+rVV10": [3.7, 3.56], "HSE06": [4.54, 4.42]}, "structure_in_r²SCAN+rVV10": {"about": "The atoms within 2.9 Å of the plane where the domains were joined, in Å.", "cell": [[10.235, 0.0, 0.0], [0.0, 10.108, 0.0], [-0.151, 1.687, 26.229]], "atoms": ["Lu -0.215 6.532 -1.967", "N 2.820 6.802 -1.871", "Al -0.369 -0.073 -1.964", "N 2.708 -0.352 -2.100", "Al -0.395 3.439 -1.953", "N 3.090 3.340 -2.204", "Al 4.821 6.645 -1.946", "N 7.873 6.437 -2.060", "Lu 4.903 -0.047 -1.877", "N 7.950 0.132 -1.789", "Al 4.931 3.430 -1.988", "N 7.937 3.411 -1.959", "Al 2.169 8.332 -1.016", "N 0.124 8.491 -0.869", "Lu 2.220 1.611 -1.343", "N 0.077 1.678 -1.472", "Lu 2.513 4.935 -0.882", "N 0.259 4.765 -0.778", "Lu 7.619 8.332 -0.900", "N 5.451 8.158 -1.069", "Al 7.442 1.798 -1.054", "N 5.533 1.910 -0.997", "Al 7.261 4.943 -1.070", "N 5.242 5.037 -0.994", "Al 0.353 8.342 1.056", "N 2.367 8.218 0.889", "Lu -0.106 1.763 0.800", "N 2.036 1.775 0.742", "Al 0.358 5.067 1.108", "N 2.232 5.125 1.234", "Lu 5.162 8.396 1.037", "N 7.354 8.601 1.248", "Al 5.578 1.821 0.880", "N 7.670 1.741 0.968", "Al 5.436 4.947 0.928", "N 7.346 4.835 0.826", "Lu 2.600 10.193 1.840", "N -0.187 9.942 2.023", "Lu 2.781 3.272 2.034", "N -0.299 3.585 2.061", "Al 2.874 6.660 1.957", "N -0.201 6.747 1.926", "Al 8.037 10.172 1.982", "N 4.755 10.456 1.673", "Al 8.032 3.438 1.929", "N 4.958 3.343 1.745", "Lu 7.876 6.626 1.930", "N 4.850 6.443 1.978"]}, "run_times": ["r²SCAN+rVV10 relaxation of the unit cell, with starts or steps proposed by the learned potential PET-MAD, and its Berry phases (4 atoms): 26 s on 8 vCPUs (AMD EPYC).", "r²SCAN+rVV10 relaxations and elastic bands of a clean wall in the DFT code, with starts or steps proposed by the learned potential PET-MAD (36 atoms): 259 s on 8 vCPUs (AMD EPYC).", "r²SCAN+rVV10 single points, with a search for lower electronic states (36 atoms): 39 s on 8 vCPUs (AMD EPYC).", "r²SCAN+rVV10 relaxations of the alloy's two single domains, in the DFT code, with starts or steps proposed by the learned potential PET-MAD (216 atoms): 636 s on 16 vCPUs (AMD EPYC).", "r²SCAN+rVV10 relaxations of the alloy with the wall at one place, in the DFT code, with starts or steps proposed by the learned potential PET-MAD, 5 runs (216 atoms): 277 to 395 s each on 16 vCPUs (AMD EPYC, Intel Xeon).", "r²SCAN+rVV10 elastic bands of one step of the wall, in the DFT code, with starts or steps proposed by the learned potential PET-MAD, 3 runs (216 atoms): 2,581 to 4,422 s each on 16 vCPUs (AMD EPYC).", "r²SCAN+rVV10 single points, with a search for lower electronic states (216 atoms): 895 s on 16 vCPUs (AMD EPYC).", "r²SCAN relaxation of the unit cell, with starts or steps proposed by the learned potential PET-MAD, and its Berry phases (4 atoms): 22 s on 8 vCPUs (AMD EPYC).", "r²SCAN single points, with a search for lower electronic states (216 atoms): 891 s on 16 vCPUs (AMD EPYC).", "PBEsol relaxation of the unit cell, with starts or steps proposed by the learned potential PET-MAD, and its Berry phases (4 atoms): 20 s on 8 vCPUs (AMD EPYC).", "PBEsol single points, with a search for lower electronic states (216 atoms): 833 s on 16 vCPUs (AMD EPYC).", "LDA relaxation of the unit cell, with starts or steps proposed by the learned potential PET-MAD, and its Berry phases (4 atoms): 17 s on 8 vCPUs (AMD EPYC).", "LDA single points, with a search for lower electronic states (216 atoms): 615 s on 16 vCPUs (AMD EPYC).", "HSE06 relaxation of the unit cell, with starts or steps proposed by the learned potential PET-MAD (4 atoms): 19 s on 8 vCPUs (AMD EPYC).", "HSE06 single points, with a search for lower electronic states (216 atoms): 306 s on one H200."]}